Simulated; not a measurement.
{"formula": "Sb3AsS6", "space_group": "Cmc2_1", "property": "refractive index and optical absorption", "method": {"name": "r²SCAN+rVV10 by independent particles, moved to HSE06's gap, without excitons, local fields, phonons or spin–orbit coupling", "program": "dft", "known_error": "In our tests on 54 crystals with direct gaps over 1.2 eV, it missed the refractive index measured below the gap by 3% on average, while Abbe numbers were about a quarter too high, and absorption near the edge was often only half the measured."}, "notes": ["Local fields would lower the index and the absorption most for light polarised perpendicular to its layers. In our tests on four layered semiconductors, that index less the one within the layers was 0.2 to 0.6 too high, so a large birefringence may be half the real one, and a small one many times too small or of the wrong sign. If p, d or f levels of Sb form a band edge, spin–orbit coupling mixes them, which can brighten a weak or forbidden transition, though not one that parity forbids.", "The onsets share the error of HSE06's gap. In our tests on 150 semiconductors to which it gave 1 to 4 eV, HSE06 missed the measured gap by 0.3 eV on average, and was up to about 1 eV too narrow in ionic ones.", "Coordinates of k are in the reciprocal axes of the conventional cell.", "The remaining notes are on the crystal's structure and ground state.", "The gap in r²SCAN+rVV10 is typically 20 to 30% too narrow, by our tests."], "caution": "The crystal's structure or ground state is in some doubt; see the notes after the results.", "values": {"refractive_index_at_long_wavelengths": 2.93, "electronic_permittivity": 8.56, "refractive_index_at_589_nm": 3.45, "refractive_index_at_589_nm_by_polarisation": {"along a": 3.3, "along b": 3.6, "along c": 3.45}, "birefringence_at_long_wavelengths": 0.128, "birefringence_at_589_nm": 0.301, "abbe_number": null, "onset_of_direct_absorption_at_1_per_μm_eV": 2.26, "onset_above_band_gap_eV": 0.13, "onset_of_direct_absorption_at_10_per_μm_eV": 2.56, "direct_absorption_at_589_nm_per_μm": 0, "efficiency_of_an_ideal_solar_cell_0.5_μm_thick_by_direct_absorption_percent": 16.6}, "structure": {"cell": {"a": 10.45, "b": 15.54, "c": 6.658}, "sites": [["Sb", "4a", 0, 0.1093, 0], ["Sb", "8b", 0.1907, 0.3799, 0.103], ["As", "4a", 0, 0.3273, 0.529], ["S", "4a", 0, 0.2544, 0.8337], ["S", "4a", 0, 0.4619, 0.2236], ["S", "8b", 0.1625, 0.2635, 0.3622], ["S", "8b", 0.17, 0.029, 0.8213]], "relaxed_in": "r²SCAN+rVV10", "starting_structure": "a calculated one from the Alexandria database"}, "ground_state": {"method": "r²SCAN+rVV10", "program": "dft", "energy_above_hull_meV_per_atom": 102, "magnetic_order": "none"}, "notes_on_the_results": {"notes": ["Every transition is moved up by 0.48 eV, which makes the least direct gap 2.14 eV, as in HSE06. That is also its band gap, to within 0.02 eV.", "The transition across r²SCAN+rVV10's least direct gap, at the zone-boundary point k = (0, 1, 0), is weak: its Kane energy 2|p|²/m is 0.02 eV, as a mean over polarisations (0.00 along a, 0.06 along b and 0.00 along c). The first transition at that point whose mean Kane energy is 1 eV or more lies 0.88 eV higher.", "The polarisations' onsets lie close together: their spread, from where one reaches 1 per μm to where all do, is 0.05 eV.", "Up to 9 eV, the mean ε₂, smoothed by 0.1 eV, has peaks of 11 at 3.1 eV and 11 at 4.4 eV.", "The mean index rises by 0.9558 from 656 to 486 nm, for an Abbe number of 2.6, which doesn't count, since the crystal absorbs at or near those wavelengths.", "Sunlight (AM1.5G) offers 11.8 mA/cm² above the band gap of 2.13 eV, of which a film 500 nm thick on a mirror, with no reflection at its front, absorbs 9.9. With only the radiative loss of a perfect absorber with that gap, a film's efficiency would be 16.6%.", "Spin–orbit coupling, which is left out, narrows the band gap by 0.06 eV, but hardly changes the least direct one.", "The remaining notes are on the crystal's structure and ground state.", "The crystal's relaxation moved far from the starting structure.", "Another structure of this formula, one from the Materials Project in space group Pmc2_1, whose strongest bonds, judged by their lengths, form chains, lies 82 meV per atom below the crystal."]}, "run_times": {"this_property": ["HSE06 single point with band energies (20 atoms, 36 k-points, bands at 5 k-points): 35 s on 32 vCPUs (AMD EPYC).", "r²SCAN+rVV10 single point with independent-particle optics (20 atoms, 45 k-points, 193 bands, k·p interpolation between the k-points): 2.1 min on 4 vCPUs (AMD EPYC).", "r²SCAN+rVV10 single point with independent-particle optics (20 atoms, 45 k-points, 1 k-point for the optics, 36 empty bands): 81 s on 4 vCPUs (AMD EPYC).", "Together these used 32 vCPU-minutes."]}}